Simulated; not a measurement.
{"formula": "VRh6Ir2", "space_group": "C2/m", "property": "plasma frequency and Fermi velocity", "method": {"name": "r²SCAN", "program": "The DFT code and BoltzTraP2 26.3.1", "known_error": "In our tests on 28 metals, its plasma frequencies missed the measured ones by 13% in the median and were mostly too high, most of all in the magnets Fe and FeSn, at 1.7 and 2.6 times the measured."}, "notes": ["BoltzTraP2 interpolated the bands from 3930 irreducible k-points. The sums over the Fermi surface are at 300 K, without spin–orbit coupling. The plasma frequency is Drude's, unscreened. All electrons are taken to have one mean free path λ, which isn't calculated. Correlations that make electrons heavier are left out."], "structure": {"cell": {"a": 13.997, "b": 2.699, "c": 6.74, "beta": 103.63}, "sites": [["V", "2a", 0, 0, 0], ["Rh", "4i", 0.0733, 0, 0.6671], ["Rh", "4i", 0.256, 0, 0.3273], ["Rh", "4i", 0.3396, 0, 0.0047], ["Ir", "4i", 0.4089, 0, 0.6763]], "relaxed_in": "r²SCAN", "starting_structure": "a calculated one from the Alexandria database"}, "values": {"plasma_frequency_eV": 5.39, "rms_fermi_velocity_1e5_m_per_s": 4.01, "resistivity_times_mean_free_path_1e-16_ohm_m2": 7.52, "lowest_plasma_frequency_eV": 4.25, "highest_plasma_frequency_eV": 7.03, "resistivity_times_mean_free_path_along_best_axis_1e-16_ohm_m2": 4.72, "resistivity_times_mean_free_path_along_worst_axis_1e-16_ohm_m2": 11.4}, "ground_state": {"method": "r²SCAN", "program": "dft", "energy_above_hull_meV_per_atom": 43, "magnetic_order": "none"}, "notes_on_the_results": {"notes": ["The plasma frequency is 7.03 eV along b, 4.43 at 2° from a and 4.25 at 2° from the normal to the ab plane, with a root mean square of 5.39. On their own k-mesh, these sums have 0.95 states per eV and atom at the Fermi level.", "The resistivity times λ is 4.72 × 10⁻¹⁶ Ω m² along b, 10.1 at 2° from the normal to the ab plane and 11.4 at 2° from a, with a harmonic mean of 7.52."]}, "run_times": {"this_property": ["r²SCAN single point with band energies, 11 runs (9 atoms, 400 k-points): from 11 s (bands at 176 k-points) to 31 s (bands at 457 k-points) on 16 vCPUs, summing to 4.0 min.", "BoltzTraP2, band interpolation and Boltzmann transport, 3 runs (9 atoms, 14 bands): from 6 s (176 irreducible k-points) to 17 s (1,352 irreducible k-points) on 4 vCPUs (AMD EPYC), summing to 29 s.", "BoltzTraP2, band interpolation and Boltzmann transport (9 atoms, 14 bands, 3,930 irreducible k-points): 47 s on 32 vCPUs (AMD EPYC).", "Together these used 92 vCPU-minutes."]}}